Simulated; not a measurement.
{"formula": "Tl2Ca3Cl8", "space_group": "C2/m", "property": "band gap", "method": {"name": "HSE06, without phonons or spin–orbit coupling, but for the values that name the coupling", "program": "dft", "known_error": "In our tests on ten halides of Tl or Pb, HSE06 without spin–orbit coupling missed the measured gap by 0.3 eV on average, either way."}, "notes": ["HSE06's band edges were sought on its k-mesh, at points where the ground state's bands lie at or near their edges, and where its own levels pointed to a narrower gap. So a place that symmetry doesn't fix is usually taken from those bands, and is only rough.", "The change that spin–orbit coupling makes to the gap is from HSE06 made self-consistent with it.", "In our tests on five halides of Tl or Pb, HSE06's gap with the coupling was 0.4 to 1.0 eV narrower than the measured one.", "Coordinates of k are in the reciprocal axes of the conventional cell."], "values": {"band_gap_eV": 5.64, "gap_type": "indirect, but nearly direct", "valence_top_at": "near k = (1, 0.29, 0)", "conduction_bottom_at": "zone-boundary point k = (1, 0, 0)", "least_direct_gap_eV": 5.65, "least_direct_gap_at": "zone-boundary point k = (1, 0, 0)", "band_gap_with_spin_orbit_eV": 5.26, "least_direct_gap_with_spin_orbit_eV": 5.27}, "structure": {"cell": {"a": 15.149, "b": 8.149, "c": 7.025, "beta": 108.77}, "sites": [["Tl", "4i", 0.2717, 0, 0.8376], ["Ca", "2a", 0, 0, 0], ["Ca", "4h", 0, 0.2585, 0.5], ["Cl", "4i", 0.1004, 0, 0.4041], ["Cl", "4i", 0.3865, 0, 0.5426], ["Cl", "8j", 0.1045, 0.23, 0.8945]], "relaxed_in": "r²SCAN+rVV10", "starting_structure": "a calculated one from the Alexandria database"}, "ground_state": {"method": "r²SCAN+rVV10", "program": "dft", "energy_above_hull_meV_per_atom": 44, "band_gap_eV": 5.08, "band_gap_with_spin_orbit_eV": 4.63, "magnetic_order": "none"}, "notes_on_the_results": {"notes": ["At their nearest, the two edges' k-points lie 0.22 Å⁻¹ apart."]}, "run_times": {"this_property": ["HSE06 single point with band energies, 2 runs (13 atoms): 6 s (8 k-points, bands at 1 k-point) and 21 s (16 k-points, bands at 7 k-points) on 16 vCPUs.", "HSE06+SOC single point with band energies (13 atoms, 8 k-points, bands at 1 k-point): 32 s on 16 vCPUs (AMD EPYC).", "Together these used 16 vCPU-minutes."]}}